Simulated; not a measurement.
{"formula": "SrV4O10", "space_group": "Cm", "property": "relaxed structure and formation energy", "method": {"name": "r²SCAN+U (U = 1 eV on V)", "program": "dft", "known_error": "On oxides and halides with a U in our tests, it missed measured formation enthalpies by 0.03 eV per atom and volumes by 1% on average. Its competing phases and elements may have used any of our builds. Put on one zero, their energies agreed within 0.13 meV per atom in nine of ten, but about one magnetic run in fifty ended in another state."}, "notes": ["The hull is built from a list of measured and predicted phases of these elements, in the same method. Most of those were relaxed by a learned potential and then loosely by DFT, which in a few left the potential's cell as it was.", "The energies of the metals with a U, and of O₂, F₂ and Cl₂, each have a shift that is fitted to measured formation enthalpies.", "A label such as V1 counts that element's sites, in the structure's order.", "The formation energy is relative to fcc Sr (ferromagnetic in r²SCAN, unlike the real metal; the moments lower that metal by about 8 meV per Sr atom), V's fitted energy and O₂'s fitted energy.", "The relaxed crystal is itself among the listed phases, one from the Materials Project.", "In our tests on six oxides and oxyhalides of Ti or V with one d electron, the gap in r²SCAN with a U was 0.1 to 0.7 eV too narrow in three, but about 0.8 too wide in the three whose measured gaps are only 0.1 to 0.2 eV.", "r²SCAN+U can choose the wrong magnetic order, or give one to a crystal that really has none.", "A U can give moments to a compound with one d electron that really has none, as it does the metal SrVO₃, and VO₂, whose ions really pair."], "caution": "Some of these results are doubtful; see the notes after them.", "values": {"formation_energy_eV_per_atom": -2.593, "energy_above_hull_meV_per_atom": 19, "band_gap_eV": 0.62, "gap_is_direct": false, "least_direct_gap_eV": 0.77, "density_g_per_cm3": 3.9, "volume_Å3_per_atom": 12.82, "magnetic_order": "ferromagnetic", "kind_of_order_is_decided_in_this_method": false, "net_moment_μB_per_formula_unit": 2.0, "dimensions_of_bonding": 3, "is_polar": true, "nearest_neighbours_Å": {"V–O": 1.61, "Sr–O": 2.5}, "neighbours": {"Sr": "7 O at 2.50 to 2.65 Å [1 more O at 3.50 Å]", "V1 and V4": "6 O (1 at 1.61 to 1.65, 4 at 1.80 to 1.97 and 1 at 2.41 to 2.51 Å) [VO₆ octahedron, uneven bonds, angles 74 to 107°]", "V2": "6 O (5 at 1.64 to 2.01 and 1 at 2.37 Å) [VO₆ octahedron, uneven bonds, angles 74 to 110°]", "V3": "6 O at 1.66 to 2.27 Å [VO₆ octahedron, uneven bonds, angles 75 to 104°]", "O1 and O10": "3 V at 1.91 to 1.97 Å", "O2 and O9": "4 V (3 at 1.93 to 2.03 and 1 at 2.41 to 2.51 Å)", "O3": "1 V at 1.61 Å and 1 Sr at 2.56 Å", "O4 and O7": "3 V (2 at 1.75 to 1.91 and 1 at 2.27 to 2.37 Å, the nearest two 142 to 147° apart)", "O5, O6 and O8": "1 V at 1.64 to 1.66 Å and 2 Sr at 2.50 to 2.65 Å"}, "shortest_distances_of_other_pairs_Å": {"V–V": 3.0, "Sr–Sr": 3.7, "Sr–V": 3.75}, "lowest_mixture_of_other_formulas": [{"formula": "V6O13", "space_group": "C2/m", "share_of_atoms": 0.507, "formation_energy_eV_per_atom": -2.405, "structure_is_from": "the Materials Project"}, {"formula": "Sr2V3O9", "space_group": "Cc", "share_of_atoms": 0.373, "formation_energy_eV_per_atom": -2.845, "structure_is_from": "the Materials Project"}, {"formula": "SrV2O6", "space_group": "Pnma", "share_of_atoms": 0.12, "formation_energy_eV_per_atom": -2.695, "structure_is_from": "the Materials Project"}], "energy_above_that_mixture_meV_per_atom": 11}, "structure": {"cell": {"a": 11.649, "b": 3.704, "c": 8.92, "beta": 91.67}, "sites": [["Sr", "2a", 0, 0, 0], ["V", "2a", 0.1714, 0, 0.3622], ["V", "2a", 0.3431, 0, 0.6866], ["V", "2a", 0.469, 0, 0.3654], ["V", "2a", 0.6398, 0, 0.6846], ["O", "2a", 0.0046, 0, 0.393], ["O", "2a", 0.1725, 0, 0.6438], ["O", "2a", 0.174, 0, 0.182], ["O", "2a", 0.3207, 0, 0.4213], ["O", "2a", 0.3701, 0, 0.8678], ["O", "2a", 0.46, 0, 0.1795], ["O", "2a", 0.4824, 0, 0.6198], ["O", "2a", 0.6148, 0, 0.8653], ["O", "2a", 0.6404, 0, 0.4143], ["O", "2a", 0.8072, 0, 0.6662]], "relaxed_in": "r²SCAN+U (U = 1 eV on V)", "before_relaxation": {"source": "a calculated one from the Materials Project", "space_group": "Cm", "cell": {"a": 11.642, "b": 3.704, "c": 8.93, "beta": 91.9}, "sites": [["Sr", "2a", 0, 0, 0], ["V", "2a", 0.1736, 0, 0.3621], ["V", "2a", 0.3443, 0, 0.6856], ["V", "2a", 0.4713, 0, 0.3677], ["V", "2a", 0.6406, 0, 0.6856], ["O", "2a", 0.0069, 0, 0.3939], ["O", "2a", 0.1727, 0, 0.6466], ["O", "2a", 0.1763, 0, 0.1803], ["O", "2a", 0.3238, 0, 0.425], ["O", "2a", 0.3733, 0, 0.8686], ["O", "2a", 0.4607, 0, 0.1807], ["O", "2a", 0.4881, 0, 0.6204], ["O", "2a", 0.6185, 0, 0.8679], ["O", "2a", 0.6433, 0, 0.4143], ["O", "2a", 0.8078, 0, 0.6641]]}}, "notes_on_the_results": {"notes": ["A learned potential took the relaxation's first steps, and DFT finished it. Its relaxation looked for no distortion of lower symmetry, except any that an order of spins or orbitals brings. A separate calculation of its harmonic phonons, in the same method, gave an imaginary mode. That may mean that the crystal would distort at 0 K, but in a metal or a magnet it can also be only an error of that calculation. These values are for the structure as given.", "Through its 7 O, Sr shares faces with 2 Sr, and corners with 7 V. Through its 6 O, V1 shares edges with 5 V, and corners with 1 Sr and 3 V (V–O–V 144 to 147°). Through their 6 O, V2 and V3 each share edges with 4 V, and corners with 2 Sr and 3 V (V–O–V 142 to 153°). Through its 6 O, V4 shares edges with 5 V, and corners with 2 Sr and 3 V (V–O–V 142 to 148°).", "The crystal lies 19 meV per atom above another structure of this formula, one from the Materials Project in space group P-1. That structure has a formation energy of −2.612 eV per atom and 12.9 Å³ per atom, and is listed with 30 atoms in its primitive cell. On its own mesh of k-points, that structure's gap is 1.2 eV in r²SCAN+U (a full calculation may find another magnetic order, and a gap that differs by about 1 eV). The Materials Project or the COD lists a sample in that space group.", "The magnetic order is undecided, since the lowest states are too close to rank with confidence.", "Occupations of the d shells' natural orbitals, out of 1 for each spin, with U = 1 eV on V: V1, majority 0.60, 0.38, 0.31 × 2, 0.30 and minority 0.35, 0.30, 0.27 × 2, 0.14; V2, majority 0.44, 0.38, 0.34, 0.32, 0.28 and minority 0.36, 0.33, 0.29, 0.26, 0.20; V3, majority 0.72, 0.37, 0.31, 0.29, 0.28 and minority 0.33, 0.29, 0.24, 0.22, 0.14; V4, majority 0.87, 0.37, 0.30, 0.28, 0.27 and minority 0.32, 0.27, 0.23, 0.22, 0.11.", "The electrons with a U may settle in several states, and this is the lowest that a search found in this cell.", "The band gap is indirect, from the zone-boundary point k = (0.5, 0.5, 0) to the zone-boundary point k = (1, 0, 0). Both edges of the gap belong to the majority spin. The least direct gap within one spin lies at the zone-boundary point k = (0.5, 0.5, −0.5). Here k is in the reciprocal axes of the conventional cell."]}, "run_times": {"relaxation_and_ground_state": ["The learned potential PET-OMat, first guess at the structure, which DFT may not use (15 atoms): 12 s on 4 vCPUs (AMD EPYC).", "r²SCAN+U single point, 9 runs (15 atoms): from 12 s (30 k-points, spin-polarised, light settings) to 31 s (96 k-points, spin-polarised, light settings) on 4 vCPUs (AMD EPYC), summing to 3.3 min.", "r²SCAN+U single point, 27 runs (spin-polarised): from 10 s (30 atoms, 48 k-points, light settings) to 2.0 min (30 atoms, 144 k-points) on 16 vCPUs, summing to 14 min.", "r²SCAN+U search for the lowest filling of the orbitals, 2 runs (15 atoms, 12 k-points, spin-polarised, light settings): 12 to 13 s each on 4 vCPUs (AMD EPYC).", "r²SCAN+U relaxation, 3 runs (spin-polarised): from 33 s (15 atoms, 96 k-points, 10 steps) to 2.4 min (60 atoms, 24 k-points, 10 steps) on 16 vCPUs (AMD EPYC), summing to 4.8 min.", "r²SCAN+U single point with band energies, 3 runs (15 atoms, 288 k-points, spin-polarised): from 24 s (bands at 60 k-points) to 45 s (bands at 195 k-points) on 16 vCPUs (AMD EPYC), summing to 94 s.", "Together these used 5.7 vCPU-hours."]}}